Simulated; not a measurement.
{"conductor": "Al (fcc)", "boundary": "Σ41 (540)[001] symmetric tilt boundary", "disorientation_deg": 12.7, "series": ["The resistance of grain boundaries in Al (fcc): symmetric tilt about [001]", "The resistance of the Σ41 (540)[001] symmetric tilt boundary in cubic conductors"], "method": "Landauer transmission at zero bias between two semi-infinite perfect crystals, from plane-wave PAW DFT in our DFT code, in r²SCAN, PBEsol and LAK (the meta-GGA of Lebeda, Aschebrock and Kümmel), all on one structure. The junction's potential comes from a slab of 178 atoms, with about 15 Å or more of each crystal, k-points that span 38 Å or more, a Gaussian smearing of 0.1 eV and no search for lower electronic states. Each crystal's potential comes from a bulk run of its own. The plane waves fade out smoothly around 300 eV in r²SCAN, 300 eV in PBEsol and 570 eV in LAK. The conductance per area, G, is averaged over the electrons' energies at 300 K, with the atoms at rest, and is summed over 614 inequivalent k-points in r²SCAN, which the program refined. With G₁ and G₂ the perfect crystals' ballistic conductances, the specific resistance is 1/G − (1/G₁ + 1/G₂)/2, a formula that takes the arriving electrons' directions to be randomised. 1 fΩ m² is 10⁻¹⁵ Ω m². In r²SCAN, PBEsol and LAK we left out the program's second self-consistent run, at 300 K and on refined k-points.", "structure_found_by": "The clean boundary is flat, ordered and at 0 K. 1,165 trials on interatomic potentials, ranked by the learned potential PET-MAD, proposed its forms. r²SCAN relaxed the best in a periodic bicrystal, whose boundaries are about 14 Å apart, and this is the lowest that ended soundly, or the simplest that ties with it. It was then set between two perfect crystals at r²SCAN's lattice, which were held at the offset of that bicrystal's grains, and r²SCAN relaxed the 26 Å between them again, in a slab with about 7 Å or more of each.", "tests": "On 15 ordered grain boundaries in 11 conductors, 25 Å of each crystal in the slab changed the resistance by at most 0.5%. Relaxing a region about 10 Å thicker around each of those boundaries changed its resistance by at most 2%. As a second code, SIESTA with TBtrans repeated 200 of our smaller ordered boundaries in PBEsol, on the same structures and by the same formula. Of those, 95 had a guest, and 183 were drawn at random. It gave no result on 2 more. Our DFT code's whole resistance differed from SIESTA's by a median 1.3%, and by at most 20%.", "lab_check": "This method missed its lab check. As a share of what measured polycrystals show for each boundary crossed, which is itself uncertain by up to twofold, the median resistance of clean coincidence boundaries was about 90% in Al, 20% in Cu and 20% in Ni. Against less certain measurements it was about 50% in Au and 80% in Mo. Aluminium's coherent twin resisted 9 times as much as in its one measurement, in each of two programs. Earlier studies by this method missed too, as real boundaries in bulk metals resisted more than the calculated ones.", "results": {"r²SCAN": {"specific_resistance_fOhm_m2": 0.296, "conductance_per_fOhm_m2": 0.9749, "perfect_crystal's_ballistic_conductance_per_fOhm_m2": 1.37, "percent_of_channels_reflected": 28.8, "program's_estimate_of_the_k_sum's_error_in_the_conductance_percent": 0.7}, "PBEsol": {"specific_resistance_fOhm_m2": 0.255, "conductance_per_fOhm_m2": 1.063, "perfect_crystal's_ballistic_conductance_per_fOhm_m2": 1.46, "percent_of_channels_reflected": 27.1, "program's_estimate_of_the_k_sum's_error_in_the_conductance_percent": 0.8}, "LAK": {"specific_resistance_fOhm_m2": 0.304, "conductance_per_fOhm_m2": 0.952, "perfect_crystal's_ballistic_conductance_per_fOhm_m2": 1.34, "percent_of_channels_reflected": 29.0, "program's_estimate_of_the_k_sum's_error_in_the_conductance_percent": 0.7}}, "range_across_methods_as_percent_of_their_mean": 17.3, "resistivity_that_one_such_boundary_across_a_line_every_10_nm_would_add_uOhm_cm": {"r²SCAN": 2.96, "PBEsol": 2.55, "LAK": 3.04}, "copper_calculated_likewise": {"boundary": "Σ41 (540)[001] symmetric tilt boundary", "specific_resistance_fOhm_m2": {"r²SCAN": 0.0577, "PBEsol": 0.0576, "LAK": 0.0593}, "this_boundary's_over_that": {"r²SCAN": 5.1, "PBEsol": 4.4, "LAK": 5.1}}, "the_boundary": {"about": "In r²SCAN, for the clean boundary in the periodic bicrystal. A bond joins atoms within 3.41 Å. An atom is disturbed if its neighbours lie, as a root mean square, over a tenth of the shortest bond from their places in either grain.", "lattice_constants_A": [3.995, 3.995, 3.995], "energy_J_m2": 0.469, "excess_volume_A3_per_A2": 0.29, "repeat's_area_A2": 51.1, "the_boundary's_plane_is": "a mirror", "disturbed_atoms_per_nm2": 13.7, "net_bonds_missing_per_nm2": 5.9, "shortest_distances_A": {"bicrystal": {"Al–Al": 2.54}, "bulk": {"Al–Al": 2.82}}}, "its_electrons": {"method": "r²SCAN", "percent_reflected_at_0.15_eV_below_the_Fermi_level_at_it_and_0.15_eV_above": [26, 29, 29]}, "structure": {"repeat_in_the_plane_A": [[3.9947, 0.0, 0.0], [1.9973, 12.7891, 0.0]], "lower_crystal": {"fills_the_heights_below_A": 1.082, "vectors_A": [[-3.9947, 0.0, 0.0], [1.9973, -12.7891, 0.0], [0.0, 2.8074, 0.3119]], "atoms_A": [["Al", 2.996, 4.991, 6.853]]}, "atoms_between_A": [["Al", 2.996, 5.61, 1.24], ["Al", 2.996, 8.413, 1.554], ["Al", 2.996, 11.228, 1.868], ["Al", 0.999, 1.241, 2.192], ["Al", 0.999, 4.037, 2.495], ["Al", 4.993, 6.842, 2.798], ["Al", 4.993, 9.658, 3.102], ["Al", 4.993, 12.47, 3.431], ["Al", 2.996, 2.479, 3.755], ["Al", 2.996, 5.272, 4.053], ["Al", 2.996, 8.086, 4.342], ["Al", 2.996, 10.909, 4.655], ["Al", 0.999, 0.924, 5.002], ["Al", 0.999, 3.709, 5.318], ["Al", 4.993, 6.51, 5.593], ["Al", 4.993, 9.339, 5.878], ["Al", 4.993, 12.163, 6.233], ["Al", 2.996, 2.156, 6.588], ["Al", 2.996, 4.944, 6.87], ["Al", 2.996, 7.759, 7.122], ["Al", 2.996, 10.608, 7.428], ["Al", 0.999, 0.615, 7.849], ["Al", 0.999, 3.386, 8.17], ["Al", 0.999, 6.18, 8.399], ["Al", 4.993, 9.022, 8.629], ["Al", 4.993, 11.87, 9.051], ["Al", 2.996, 1.843, 9.468], ["Al", 2.996, 4.604, 9.715], ["Al", 2.996, 7.43, 9.881], ["Al", 2.996, 10.31, 10.139], ["Al", 0.999, 0.313, 10.735], ["Al", 0.999, 3.04, 11.085], ["Al", 0.999, 5.86, 11.2], ["Al", 4.993, 8.713, 11.332], ["Al", 4.993, 11.596, 11.893], ["Al", 2.996, 1.463, 12.514], ["Al", 2.996, 4.314, 12.585], ["Al", 2.996, 7.15, 12.629], ["Al", 2.996, 9.996, 12.751], ["Al", 4.993, 8.533, 14.018], ["Al", 0.999, 5.697, 14.018], ["Al", 0.999, 2.805, 14.018], ["Al", 2.996, 12.615, 14.018], ["Al", 2.996, 9.996, 15.285], ["Al", 2.996, 7.15, 15.406], ["Al", 2.996, 4.314, 15.45], ["Al", 2.996, 1.463, 15.522], ["Al", 4.993, 11.596, 16.143], ["Al", 4.993, 8.713, 16.703], ["Al", 0.999, 5.86, 16.835], ["Al", 0.999, 3.04, 16.95], ["Al", 0.999, 0.313, 17.301], ["Al", 2.996, 10.31, 17.896], ["Al", 2.996, 7.43, 18.155], ["Al", 2.996, 4.604, 18.321], ["Al", 2.996, 1.843, 18.567], ["Al", 4.993, 11.87, 18.984], ["Al", 4.993, 9.022, 19.407], ["Al", 0.999, 6.18, 19.637], ["Al", 0.999, 3.386, 19.865], ["Al", 0.999, 0.615, 20.186], ["Al", 2.996, 10.608, 20.608], ["Al", 2.996, 7.759, 20.913], ["Al", 2.996, 4.944, 21.166], ["Al", 2.996, 2.156, 21.447], ["Al", 4.993, 12.163, 21.802], ["Al", 4.993, 9.339, 22.157], ["Al", 4.993, 6.51, 22.442], ["Al", 0.999, 3.709, 22.717], ["Al", 0.999, 0.924, 23.033], ["Al", 2.996, 10.909, 23.38], ["Al", 2.996, 8.086, 23.693], ["Al", 2.996, 5.272, 23.983], ["Al", 2.996, 2.479, 24.28], ["Al", 4.993, 12.47, 24.604], ["Al", 4.993, 9.658, 24.933], ["Al", 4.993, 6.842, 25.238], ["Al", 0.999, 4.037, 25.54], ["Al", 0.999, 1.241, 25.843], ["Al", 2.996, 11.228, 26.168], ["Al", 2.996, 8.413, 26.482], ["Al", 2.996, 5.61, 26.795]], "upper_crystal": {"fills_the_heights_above_A": 26.953, "vectors_A": [[3.9947, 0.0, 0.0], [-1.9973, 12.7891, 0.0], [0.0, -2.8074, 0.3119]], "atoms_A": [["Al", 2.996, 7.798, 20.871]]}}, "run_times": ["r²SCAN relaxation between two leads, in our DFT code (126 atoms): 8 s on one H100.", "r²SCAN transmission in our DFT code (178 atoms): 100 s on one H100.", "PBEsol transmission in our DFT code (178 atoms): 93 s on one H100.", "LAK transmission in our DFT code (178 atoms): 117 s on one H100."]}